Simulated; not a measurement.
{"formula": "AgTeS", "space_group": "P1", "property": "refractive index and optical absorption", "method": {"name": "r²SCAN+rVV10 by independent particles, moved to HSE06's gap, without excitons, local fields, phonons or spin–orbit coupling", "program": "dft", "known_error": "In our tests on 54 crystals with direct gaps over 1.2 eV, it missed the refractive index measured below the gap by 3% on average, while Abbe numbers were about a quarter too high, and absorption near the edge was often only half the measured."}, "notes": ["If p, d or f levels of Te form a band edge, spin–orbit coupling mixes them, which can brighten a weak or forbidden transition, though not one that parity forbids, and can shrink the spread between polarisations.", "The onsets share the error of HSE06's gap. In our tests on 80 compounds of Cu or Ag, HSE06 missed the measured gap by 0.35 eV on average, and was usually too narrow.", "Coordinates of k are in the reciprocal axes of the conventional cell.", "The remaining notes are on the crystal's structure and ground state.", "r²SCAN+rVV10 puts Cu's and Ag's filled d levels too high, so such a compound's gap is typically 0.6 to 1.1 eV too narrow, and can close."], "caution": "The crystal's structure or ground state is in some doubt; see the notes after the results.", "values": {"refractive_index_at_long_wavelengths": 3.87, "electronic_permittivity": 15.0, "refractive_index_at_589_nm": 4.26, "refractive_index_at_589_nm_by_polarisation": {"at 35° from c": 4.84, "at 28° from b": 4.16, "at 30° from a": 4.06}, "birefringence_at_long_wavelengths": 1.019, "birefringence_at_589_nm": 0.779, "abbe_number": null, "onset_of_direct_absorption_at_1_per_μm_eV": 1.04, "onset_above_band_gap_eV": 0.23, "onset_of_direct_absorption_at_10_per_μm_eV": 1.57, "direct_absorption_at_589_nm_per_μm": 50, "efficiency_of_an_ideal_solar_cell_0.5_μm_thick_by_direct_absorption_percent": 21.2}, "structure": {"cell": {"a": 4.841, "b": 5.374, "c": 6.514, "alpha": 83.49, "beta": 72.12, "gamma": 63.93}, "sites": [["Ag", "1a", 0, 0, 0], ["Ag", "1a", 0.344, 0.3621, 0.2244], ["Te", "1a", 0.0507, 0.4879, 0.8605], ["Te", "1a", 0.7117, 0.6742, 0.5048], ["S", "1a", 0.4895, 0.8399, 0.1662], ["S", "1a", 0.6002, 0.2688, 0.559]], "relaxed_in": "r²SCAN+rVV10", "starting_structure": "a calculated one from the Alexandria database"}, "ground_state": {"method": "r²SCAN+rVV10", "program": "dft", "energy_above_hull_meV_per_atom": 98, "magnetic_order": "none"}, "notes_on_the_results": {"notes": ["Every transition is moved up by 0.44 eV, which makes the least direct gap 1.01 eV, as in HSE06. The band gap in HSE06 is 0.82 eV, and without phonons nothing is absorbed between the two.", "The transition across r²SCAN+rVV10's least direct gap, at the zone-boundary point k = (0.5, 0.5, 0), is weak: its Kane energy 2|p|²/m is 0.62 eV, as a mean over polarisations. The first transition at that point whose mean Kane energy is 1 eV or more lies 0.97 eV higher.", "Some polarisation reaches 1 per μm at 1.01 eV, and at 1.43 eV all of them do, a spread of 0.42 eV. The first polarisation lies at 35° from b and the last at 41° from a, 88° apart.", "Up to 8 eV, the mean ε₂, smoothed by 0.1 eV, has peaks of 20 at 2.0 eV and 20 at 2.7 eV.", "Light of 589 nm lies above the direct gap, so the index there is the real part of a complex one, which we haven't tested and which can change fast with the wavelength. The mean index doesn't rise from 656 nm to 486, where it is 5.34 and 4.19, so it has no Abbe number.", "Sunlight (AM1.5G) offers 53.4 mA/cm² above the band gap of 0.82 eV, of which a film 500 nm thick on a mirror, with no reflection at its front, absorbs 43.6 by direct transitions. With only the radiative loss of a perfect absorber with that gap, a film's efficiency would be 21.2%.", "The remaining notes are on the crystal's structure and ground state.", "Started from a learned potential's guess instead, DFT relaxes the crystal into another form, with space group P1 and 23.85 Å³ per atom, which is 41 meV per atom lower, and which the energy above the hull doesn't count."]}, "run_times": {"this_property": ["HSE06 single point with band energies (6 atoms, 120 k-points, bands at 10 k-points): 27 s on 16 vCPUs (AMD EPYC).", "HSE06 single point (6 atoms, 120 k-points): 24 s on 16 vCPUs (AMD EPYC).", "r²SCAN+rVV10 single point with independent-particle optics (6 atoms, 280 k-points, 69 bands, k·p interpolation between the k-points): 27 s on 16 vCPUs (AMD EPYC).", "r²SCAN+rVV10 single point with independent-particle optics (6 atoms, 280 k-points, 1 k-point for the optics, 10 empty bands): 17 s on 16 vCPUs (AMD EPYC).", "Together these used 25 vCPU-minutes."]}}